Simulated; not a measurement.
{"formula": "Mo", "space_group": "Im-3m", "property": "dilute substitutional solute", "of": {"solute": "Nb"}, "method": {"name": "r²SCAN supercell, relaxed in a fixed cell and corrected for its strain", "program": "dft", "known_error": "In pure non-magnetic metals, plain r²SCAN missed 22 measured heats of solution by 0.13 eV on average and up to 0.5, 32 changes of volume by 0.6 Å³ and up to 3.8, with transition metals' the worst, and 18 bindings with a vacancy by 0.07 eV and up to 0.2, and all three heats at saturation were 0.3 to 0.7 eV too high."}, "notes": ["One atom of Nb took the place of one of Mo in a supercell of 54 atoms that repeats every 9.5 Å, and the atoms were relaxed in the fixed cell.", "No site between the atoms was calculated. Each relaxation kept its starting symmetry, so a lower form with less would have been missed. Zero-point motion and the entropy of vibrations are left out."], "structure": {"cell": {"a": 3.151}, "sites": [["Mo", "2a", 0, 0, 0]], "relaxed_in": "r²SCAN", "starting_structure": "a measured one from the Crystallography Open Database"}, "values": {"replaces": "Mo", "heat_of_solution_from_its_element_eV": -0.44, "heat_of_solution_at_saturation_eV": -0.02, "change_of_volume_Å3_per_solute_atom": 2.0, "strongest_binding_with_a_neighbouring_vacancy_eV": -0.03}, "ground_state": {"method": "r²SCAN", "program": "dft", "energy_above_hull_meV_per_atom": 0, "magnetic_order": "none"}, "notes_on_the_results": {"notes": ["Its heat of solution is −0.44 eV, counted from bcc Nb (space group Im-3m), so dissolving it gives off heat. At saturation the heat is −0.02 eV, with a chemical potential, counted from the element at 0 K, of −0.41 eV for Nb, in equilibrium with solid NbMo₁₅ (structure by analogy). That heat depends on how stable solid NbMo₁₅ really is, for which only a predicted structure was used. With little or no cost even then, it may dissolve far beyond the dilute limit, or form a compound that isn't listed.", "Relaxing moves the nearest atoms: 14 Mo by 0.01 Å outwards on average. By the cell's stress and the host's bulk modulus, each atom of Nb would swell the crystal by 2.0 Å³, or 13% of a mean atom's volume. The Nb has next to no moment.", "Its binding energy with a vacancy of Mo at 2.73 Å is −0.03 eV, which is too little to tell from none. There the Nb moves 0.09 Å towards the empty site. With other neighbours it is −0.18 eV for Mo at 3.15 Å. Each is counted from the solute and the vacancy in cells of their own, with every cell corrected for its strain."]}, "run_times": {"this_property": ["Choice of a supercell: 3 s on 16 vCPUs (Intel Xeon).", "r²SCAN single point, 3 runs (1 atom, 24×24×24 k-mesh): 4 to 5 s each on 4 vCPUs (AMD EPYC), summing to 14 s.", "r²SCAN single point, 10 runs: from 21 s (54 atoms, 3×3×3 k-mesh, spin-polarised) to 2.3 min (53 atoms, 256 k-points) on 16 vCPUs (AMD EPYC), summing to 10 min.", "r²SCAN relaxation in a fixed cell, 8 runs (3×3×3 k-mesh): from 13 s (53 atoms, 5 steps) to 50 s (53 atoms, 6 steps) on 16 vCPUs (AMD EPYC), summing to 3.6 min.", "Together these used 3.8 vCPU-hours.", "Its runs, timed or not, include those on the perfect crystal, but not any shared ones behind its elements' energies and its competing phases."]}}